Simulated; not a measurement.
{"formula": "LiUCl6", "space_group": "C2", "property": "refractive index and optical absorption", "method": {"name": "r²SCAN+rVV10 by independent particles, moved to HSE06's gap, without excitons, local fields, phonons or spin–orbit coupling", "program": "dft", "known_error": "We have no test on magnets, and in our tests on 54 other crystals with direct gaps over 1.2 eV, it missed the refractive index measured below the gap by 3% on average."}, "notes": ["Spin–orbit coupling, which is left out, splits a partly filled f shell, and may change the gap and this spectrum markedly.", "The onsets share the error of HSE06's gap. We have no test on such magnets, and in our tests on four magnetic dioxides of actinides HSE06 missed the measured gap by 0.3 eV on average.", "Coordinates of k are in the reciprocal axes of the conventional cell.", "The remaining notes are on the crystal's structure and ground state.", "A partly filled 5f shell has several states in r²SCAN, and a calculation can end in one that is up to 0.1 eV per atom above the lowest, with another gap and another ranking of the magnetic orders. In our tests against measurement, r²SCAN bound uranium's fluorides and chlorides too strongly, by 0.06 to 0.24 eV per atom, and most at its highest valences.", "The ground state's moments on uranium are the spins alone, without the orbital moments that spin–orbit coupling brings. The real moments on uranium, and their order, may be quite different, or they may vanish.", "r²SCAN puts the filled 5f levels of uranium too high and the empty ones too low, so the real gap may be much wider than r²SCAN's, as it was by 1.5 to 2 eV in our tests of three dioxides.", "With spin–orbit coupling a gap in r²SCAN+rVV10 is usually too narrow, so it needn't be nearer the real one than the gap without.", "r²SCAN+rVV10 can choose the wrong magnetic order, or give one to a crystal that really has none."], "caution": "Some of these results are doubtful; see the notes after them.", "structure": {"cell": {"a": 6.381, "b": 10.94, "c": 6.388, "beta": 110.71}, "sites": [["Li", "2a", 0, 0, 0], ["U", "2b", 0, 0.1686, 0.5], ["Cl", "4c", 0.2358, 1.0041, 0.7562], ["Cl", "4c", 0.2457, 0.3296, 0.7503], ["Cl", "4c", 0.242, 0.1614, 0.261]], "relaxed_in": "r²SCAN+rVV10", "starting_structure": "a calculated one, made by putting other elements into a structure from the Materials Project or the Crystallography Open Database and relaxing it with the learned potential PET-OMat"}, "values": {"refractive_index_at_long_wavelengths": 1.84, "electronic_permittivity": 3.37, "refractive_index_at_589_nm": 1.88, "refractive_index_at_589_nm_by_polarisation": {"at 6° from a": 1.86, "along b": 1.88, "nearly perpendicular to the ab plane": 1.89}, "birefringence_at_long_wavelengths": 0.026, "birefringence_at_589_nm": 0.029, "abbe_number": 26, "onset_of_direct_absorption_at_1_per_μm_eV": 4.58, "onset_above_band_gap_eV": 1.06, "onset_of_direct_absorption_at_10_per_μm_eV": 4.75, "direct_absorption_at_589_nm_per_μm": 0, "efficiency_of_an_ideal_solar_cell_0.5_μm_thick_by_direct_absorption_percent": 0.2}, "ground_state": {"method": "r²SCAN+rVV10", "program": "dft", "energy_above_hull_meV_per_atom": 10, "magnetic_order": "ferromagnetic", "kind_of_order_is_decided_in_this_method": false}, "notes_on_the_results": {"notes": ["Every transition is moved up by 1.94 eV, which makes the least direct gap 3.56 eV, as in HSE06. The band gap in HSE06 is 3.52 eV, and without phonons nothing is absorbed between the two.", "The transition across r²SCAN+rVV10's least direct gap, at the zone-boundary point k = (0, 0, 0.5), is forbidden or nearly so: its Kane energy 2|p|²/m is under 0.01 eV. No transition at that point up to 3.0 eV higher has a mean Kane energy of 1 eV.", "Direct absorption that is under 1 per μm, but can still matter in a thick piece, begins at the least direct gap of 3.56 eV.", "Some polarisation reaches 1 per μm at 4.55 eV, and at 4.66 eV all of them do, a spread of 0.11 eV. The first polarisation lies nearly perpendicular to the bc plane and the last at 33° from c, 66° apart.", "Up to 11 eV, the mean ε₂, smoothed by 0.1 eV, has peaks of 4.1 at 5.0 eV, 2.3 at 5.6 eV, 3.0 at 7.2 eV and 3.8 at 8.9 eV.", "The shift exceeds the gap that it corrects, so the strength of the absorption near the edge is uncertain. Where that absorption is strong, the index is uncertain too, even at long wavelengths. In a magnet one shift for all transitions is crude, and those within an ion's own shell, which colour many such crystals, are missing. With uranium, spin–orbit coupling could lower the edge by anything from almost nothing to about 1.2 eV, and no value from this spectrum is corrected for that. If p, d or f levels of uranium form a band edge, spin–orbit coupling mixes them, which can brighten a weak or forbidden transition, though not one that parity forbids, and can shrink the spread between polarisations. r²SCAN+rVV10 misplaces the f levels of uranium, so the transitions from or to them are unreliable.", "The remaining notes are on the crystal's structure and ground state.", "The crystal's relaxation moved far from the starting structure.", "The crystal's strongest bonds, judged by their lengths, formed chains before its relaxation, and now form a three-dimensional network.", "The crystal lies 10 meV per atom above another structure of this formula, one built by analogy with a form of BaUI₆, in space group C2/c.", "The magnetic order is undecided, since the lowest states are too close to rank with confidence.", "The gap depends on the order: in r²SCAN+rVV10 and on the same k-points, another state, with opposed spins and no net moment, has a gap that is 0.11 eV wider."]}, "run_times": {"this_property": ["HSE06 single point with band energies, 2 runs (8 atoms, 36 k-points, bands at 3 k-points, spin-polarised): 1.8 to 2.8 min each on 16 vCPUs (Intel Xeon).", "PBEsol+U single point, 2 runs (8 atoms, 18 k-points, spin-polarised): 8 to 13 s each on 4 vCPUs (Intel Xeon).", "PBEsol+U search for the lowest filling of the orbitals (8 atoms, 18 k-points, spin-polarised, light settings): 55 s on 4 vCPUs (Intel Xeon).", "r²SCAN+rVV10 single point with independent-particle optics, 2 runs (8 atoms, 192 k-points, spin-polarised): 38 s (1 k-point for the optics, 27 empty bands) and 4.3 min (51 empty bands, k·p interpolation between the k-points) on 16 vCPUs.", "Together these used 2.6 vCPU-hours."]}}